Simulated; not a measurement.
{"formula": "Ag2RuO4", "space_group": "Pnma", "property": "orbital make-up of the electronic states", "method": {"name": "r²SCAN, with Löwdin's projections of the states", "program": "our DFT code", "known_error": "In our tests on 61 crystals, our DFT code and VASP agreed within 0.05 eV on a centre and 1 point on a share nine times in ten, but another choice of orbitals often changes a share by 10 to 60% of itself, and typically moves a centre by 0.1 eV, or by 0.3 for an early metal's d and 0.7 for a metal's p."}, "notes": ["Our DFT code projects the states on free atoms' orbitals, made orthogonal by Löwdin's method, and our own script averages over energy, so counts and shares are approximate.", "A shell's centre is the mean energy of the middle 80% of its filled states, over all its element's atoms, and its marks are the means around their 10% and 90% points. Its count includes its share of the bonds, so a formally empty shell has one too.", "What a shell has below the lowest energy that is counted, as in the 2s bands of N, O and F, is left out, so its count can be short.", "Energies are from the valence-band top, and states are counted down to −12 eV. A shell may have gaps between its marks, so its centre is a mean and needn't be a level. Weight in a distant band can pull a mark far out, and the centre too.", "The shares of the highest filled and the lowest empty state are means over any states that are degenerate with them. Those within 0.3 eV can differ, since a flatter band nearby can outweigh that state.", "The rest of the states lies in shells that aren't named, such as most elements' outer s, or in no orbital, as between the atoms. Most metals' empty p shells aren't projected on, so their neighbours' counts and shares take in part of that weight.", "The remaining notes are on the crystal's structure and ground state.", "r²SCAN can choose the wrong magnetic order, or give one to a crystal that really has none."], "caution": "The crystal's structure or ground state is in some doubt; see the notes after the results.", "structure": {"cell": {"a": 7.074, "b": 9.338, "c": 5.492}, "sites": [["Ag", "8d", 0.0372, 0.0764, 0.2237], ["Ru", "4c", 0.2543, 0.25, 0.7527], ["O", "4c", 0.0032, 0.25, 0.9185], ["O", "4c", 0.3531, 0.25, 0.0475], ["O", "8d", 0.2049, 0.0804, 0.6141]], "relaxed_in": "r²SCAN", "starting_structure": "a calculated one from the Open Quantum Materials Database"}, "values": {"filled_shells": {"Ag 4d": {"electrons_per_atom": 9.8, "centre_eV": -2.35, "lower_mark_eV": -4.2, "upper_mark_eV": -1.1}, "Ru 4d": {"electrons_per_atom": 5.5, "centre_eV": -5.08, "lower_mark_eV": -7.0, "upper_mark_eV": -0.8}, "O 2p": {"electrons_per_atom": 4.8, "centre_eV": -3.96, "lower_mark_eV": -6.7, "upper_mark_eV": -0.9}}, "shares_within_0.3_eV_of_the_valence_band_top_percent": {"O 2p": 46, "Ru 4d": 27, "Ag 4d": 21, "the rest": 6}, "shares_within_0.3_eV_of_the_conduction_band_bottom_percent": {"Ru 4d": 48, "O 2p": 40, "Ag 4d": 6, "the rest": 6}, "shares_of_the_highest_filled_state_percent": {"O 2p": 46, "Ru 4d": 30, "Ag 4d": 17, "the rest": 8}, "shares_of_the_lowest_empty_state_percent": {"Ru 4d": 52, "O 2p": 37, "Ag 4d": 4, "the rest": 7}}, "ground_state": {"method": "r²SCAN", "program": "our DFT code", "energy_above_hull_meV_per_atom": 0, "magnetic_order": "antiferromagnetic"}, "notes_on_the_results": {"notes": ["The remaining notes are on the crystal's structure and ground state.", "Without a U, the gap in r²SCAN of a compound with moments on an open d shell can be several times too narrow.", "The ground state leaves out spin–orbit coupling, which is strong on Ru, and can change or remove the moments, and with them the order and any gap."]}, "run_times": {"this_property": ["Our DFT code, r²SCAN single point with density of states (28 atoms, 72 k-points, 480-point k-mesh for the density of states, spin-polarised): 5.0 min on 16 vCPUs (Intel Xeon)."]}}